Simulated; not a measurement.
{"series": "The ions of IrCl3X, in the gas", "what_changes": "the ligand X", "about": "These values are gathered from the members' own records, and the series may have further members that aren't given here. A pair of members is compared in the methods that have both. The methods disagree on it if two put it in opposite orders, each by more than any stated margin, and it's otherwise too close to tell if one is within that margin. Signs are counted likewise. A percentage is null where the mean size is within the margin. Agreement between methods doesn't show that they're right.", "quantities": [{"quantity": "the vertical ionisation energy, in eV", "methods_and_checks": ["Single points in PySCF, in a triple-zeta basis with diffuse functions (quadruple zeta for CCSD(T)), on ωB97X-D3(BJ) structures, with a shared spin–orbit shift and, unless the value is vertical, zero-point energy. A member may never have been made. The check that follows covers only the members that are marked as within it. On 24 measured vertical ionisation energies of transition metals' compounds (d⁰ and d¹⁰ halides and oxides, metallocenes and two carbonyls), ωB97M-V is off by a mean of 0.22 eV (2.3%), which passes the limit of 5% that was set beforehand, as do its trends."], "members": [{"member": "IrHCl3 (X = H)", "note": "In ωB97M-V, IrHCl3⁺ at the neutral's structure is a mixture of spins (⟨S²⟩ is 0.23, against 0.00 for a pure singlet), and no energy is corrected for that.", "ωB97M-V": 9.66, "PBE0-D3(BJ)": 9.43, "r²SCAN-D4": 9.17, "B2GP-PLYP-D3(BJ)": 9.32, "CCSD(T)": 9.45}, {"member": "IrMeCl3 (X = Me)", "ωB97M-V": 9.42, "PBE0-D3(BJ)": 9.16, "r²SCAN-D4": 8.9, "B2GP-PLYP-D3(BJ)": 9.15, "CCSD(T)": 9.3}, {"member": "IrFCl3 (X = F)", "note": "The spin–orbit shift, which is only rough for a transition metal's ions, is 0.32 eV for this value. In ωB97M-V, IrFCl3⁺ at the neutral's structure is a mixture of spins (⟨S²⟩ is 2.50, against 2.00 for a pure triplet), and no energy is corrected for that. Its own record has more doubts.", "ωB97M-V": 10.95, "PBE0-D3(BJ)": 10.68, "r²SCAN-D4": 10.3, "B2GP-PLYP-D3(BJ)": 10.95, "CCSD(T)": 10.8}, {"member": "IrCl4 (X = Cl)", "ωB97M-V": 11.04, "PBE0-D3(BJ)": 10.59, "r²SCAN-D4": 10.33, "B2GP-PLYP-D3(BJ)": 10.82, "CCSD(T)": 10.84}, {"member": "IrCl3Br (X = Br)", "note": "The doublet of IrCl3Br lies too close to its quartet to be sure of its spin.", "ωB97M-V": 10.36, "PBE0-D3(BJ)": 10.08, "r²SCAN-D4": 9.9, "B2GP-PLYP-D3(BJ)": 10.15, "CCSD(T)": 10.24}, {"member": "IrCl3(NH2) (X = NH2, amido)", "note": "In the reference determinant of CCSD(T), IrCl3(NH2)⁺ at the neutral's structure is a mixture of spins (⟨S²⟩ is 2.46, against 2.00 for a pure triplet), which makes CCSD(T) and B2GP-PLYP-D3(BJ) less sure. In the reference determinant of B2GP-PLYP-D3(BJ), IrCl3(NH2) is a mixture of spins (⟨S²⟩ is 1.12, against 0.75 for a pure doublet), which makes B2GP-PLYP-D3(BJ) less sure.", "ωB97M-V": 9.86, "PBE0-D3(BJ)": 9.5, "r²SCAN-D4": 9.2, "B2GP-PLYP-D3(BJ)": 9.64, "CCSD(T)": 9.72}, {"member": "IrCl3(OH) (X = OH, hydroxo)", "note": "In ωB97M-V, IrCl3(OH)⁺ at the neutral's structure is a mixture of spins (⟨S²⟩ is 2.31, against 2.00 for a pure triplet), and no energy is corrected for that.", "ωB97M-V": 10.63, "PBE0-D3(BJ)": 10.31, "r²SCAN-D4": 9.99, "B2GP-PLYP-D3(BJ)": 10.75, "CCSD(T)": 10.4}], "agreement": {"margin": 0.05, "all methods": {"on_each_member's_sign": {"agree": 7, "disagree": 0}, "on_each_pair's_order": {"agree": 19, "disagree": 1, "too_close_to_tell": 1}}, "PBE0-D3(BJ) against ωB97M-V": {"on_each_member's_sign": {"agree": 7, "disagree": 0}, "on_each_pair's_order": {"agree": 20, "disagree": 1}, "mean_difference": -0.31, "mean_absolute_difference_as_percent_of_the_mean_size": 3.0, "mean_absolute_difference_in_changes_between_members_as_percent_of_their_mean_size": 11.1}, "r²SCAN-D4 against ωB97M-V": {"on_each_member's_sign": {"agree": 7, "disagree": 0}, "on_each_pair's_order": {"agree": 19, "disagree": 0, "too_close_to_tell": 2}, "mean_difference": -0.59, "mean_absolute_difference_as_percent_of_the_mean_size": 5.7, "mean_absolute_difference_in_changes_between_members_as_percent_of_their_mean_size": 14.9}, "B2GP-PLYP-D3(BJ) against ωB97M-V": {"on_each_member's_sign": {"agree": 7, "disagree": 0}, "on_each_pair's_order": {"agree": 20, "disagree": 1}, "mean_difference": -0.163, "mean_absolute_difference_as_percent_of_the_mean_size": 1.9, "mean_absolute_difference_in_changes_between_members_as_percent_of_their_mean_size": 23.5}, "CCSD(T) against ωB97M-V": {"on_each_member's_sign": {"agree": 7, "disagree": 0}, "on_each_pair's_order": {"agree": 20, "disagree": 0, "too_close_to_tell": 1}, "mean_difference": -0.167, "mean_absolute_difference_as_percent_of_the_mean_size": 1.6, "mean_absolute_difference_in_changes_between_members_as_percent_of_their_mean_size": 6.9}}}, {"quantity": "the adiabatic ionisation energy, in eV", "methods_and_checks": ["Single points in PySCF, in a triple-zeta basis with diffuse functions (quadruple zeta for CCSD(T)), on ωB97X-D3(BJ) structures, with a shared spin–orbit shift and, unless the value is vertical, zero-point energy. A member may never have been made. Each ion has the lowest form that any start reached. Other isomers weren't searched for, and may lie lower. The check that follows covers only the members that are marked as within it. On 23 measured adiabatic ionisation energies of transition metals' compounds (small oxides, carbonyls, Cp compounds and three monofluorides), ωB97M-V is off by a mean of 0.22 eV (2.9%), which passes the limit of 5% that was set beforehand, as do its trends."], "members": [{"member": "IrHCl3 (X = H)", "ωB97M-V": 9.27, "PBE0-D3(BJ)": 9.1, "r²SCAN-D4": 8.95, "B2GP-PLYP-D3(BJ)": 8.98, "CCSD(T)": 9.12}, {"member": "IrMeCl3 (X = Me)", "ωB97M-V": 8.97, "PBE0-D3(BJ)": 8.78, "r²SCAN-D4": 8.61, "B2GP-PLYP-D3(BJ)": 8.67, "CCSD(T)": 8.83}, {"member": "IrFCl3 (X = F)", "ωB97M-V": 10.03, "PBE0-D3(BJ)": 9.96, "r²SCAN-D4": 9.9, "B2GP-PLYP-D3(BJ)": 9.79, "CCSD(T)": 9.99}, {"member": "IrCl4 (X = Cl)", "ωB97M-V": 9.42, "PBE0-D3(BJ)": 9.33, "r²SCAN-D4": 9.23, "B2GP-PLYP-D3(BJ)": 9.13, "CCSD(T)": 9.37}, {"member": "IrCl3Br (X = Br)", "note": "The doublet of IrCl3Br lies too close to its quartet to be sure of its spin.", "ωB97M-V": 9.24, "PBE0-D3(BJ)": 9.13, "r²SCAN-D4": 9.03, "B2GP-PLYP-D3(BJ)": 8.9, "CCSD(T)": 9.15}, {"member": "IrCl3(NH2) (X = NH2, amido)", "note": "In the reference determinant of B2GP-PLYP-D3(BJ), IrCl3(NH2) is a mixture of spins (⟨S²⟩ is 1.12, against 0.75 for a pure doublet), which makes B2GP-PLYP-D3(BJ) less sure.", "ωB97M-V": 9.06, "PBE0-D3(BJ)": 8.91, "r²SCAN-D4": 8.84, "B2GP-PLYP-D3(BJ)": 8.58, "CCSD(T)": 8.97}, {"member": "IrCl3(OH) (X = OH, hydroxo)", "ωB97M-V": 9.41, "PBE0-D3(BJ)": 9.37, "r²SCAN-D4": 9.35, "B2GP-PLYP-D3(BJ)": 9.12, "CCSD(T)": 9.31}], "agreement": {"margin": 0.05, "all methods": {"on_each_member's_sign": {"agree": 7, "disagree": 0}, "on_each_pair's_order": {"agree": 18, "disagree": 3}}, "PBE0-D3(BJ) against ωB97M-V": {"on_each_member's_sign": {"agree": 7, "disagree": 0}, "on_each_pair's_order": {"agree": 19, "disagree": 0, "too_close_to_tell": 2}, "mean_difference": -0.117, "mean_absolute_difference_as_percent_of_the_mean_size": 1.3, "mean_absolute_difference_in_changes_between_members_as_percent_of_their_mean_size": 17.4}, "r²SCAN-D4 against ωB97M-V": {"on_each_member's_sign": {"agree": 7, "disagree": 0}, "on_each_pair's_order": {"agree": 19, "disagree": 0, "too_close_to_tell": 2}, "mean_difference": -0.213, "mean_absolute_difference_as_percent_of_the_mean_size": 2.3, "mean_absolute_difference_in_changes_between_members_as_percent_of_their_mean_size": 32.2}, "B2GP-PLYP-D3(BJ) against ωB97M-V": {"on_each_member's_sign": {"agree": 7, "disagree": 0}, "on_each_pair's_order": {"agree": 18, "disagree": 1, "too_close_to_tell": 2}, "mean_difference": -0.319, "mean_absolute_difference_as_percent_of_the_mean_size": 3.4, "mean_absolute_difference_in_changes_between_members_as_percent_of_their_mean_size": 20.4}, "CCSD(T) against ωB97M-V": {"on_each_member's_sign": {"agree": 7, "disagree": 0}, "on_each_pair's_order": {"agree": 19, "disagree": 0, "too_close_to_tell": 2}, "mean_difference": -0.0943, "mean_absolute_difference_as_percent_of_the_mean_size": 1.0, "mean_absolute_difference_in_changes_between_members_as_percent_of_their_mean_size": 12.8}}}, {"quantity": "the adiabatic electron affinity, in eV", "methods_and_checks": ["Single points in PySCF, in a triple-zeta basis with diffuse functions (quadruple zeta for CCSD(T)), on ωB97X-D3(BJ) structures, with a shared spin–orbit shift and, unless the value is vertical, zero-point energy. A member may never have been made. Each ion has the lowest form that any start reached. Other isomers weren't searched for, and may lie lower. The check that follows covers only the members that are marked as within it. On 36 measured adiabatic electron affinities of transition metals' compounds (mostly oxides and carbonyls, with only two halides), ωB97M-V is off by a mean of 0.20 eV (9.8%), which passes the limit of 12% that was set beforehand, as do its trends."], "members": [{"member": "IrHCl3 (X = H)", "ωB97M-V": 3.59, "PBE0-D3(BJ)": 3.32, "r²SCAN-D4": 3.14, "B2GP-PLYP-D3(BJ)": 3.41, "CCSD(T)": 3.53}, {"member": "IrMeCl3 (X = Me)", "note": "The methods disagree on the spin of IrMeCl3⁻: the triplet is lower in r²SCAN-D4, by up to 0.10 eV. The relaxed IrMeCl3⁻ is taken as the singlet in every method.", "ωB97M-V": 3.48, "PBE0-D3(BJ)": 3.21, "r²SCAN-D4": 3.04, "B2GP-PLYP-D3(BJ)": 3.32, "CCSD(T)": 3.44}, {"member": "IrFCl3 (X = F)", "ωB97M-V": 4.7, "PBE0-D3(BJ)": 4.3, "r²SCAN-D4": 4.02, "B2GP-PLYP-D3(BJ)": 4.39, "CCSD(T)": 4.54}, {"member": "IrCl4 (X = Cl)", "ωB97M-V": 4.83, "PBE0-D3(BJ)": 4.41, "r²SCAN-D4": 4.14, "B2GP-PLYP-D3(BJ)": 4.48, "CCSD(T)": 4.65}, {"member": "IrCl3Br (X = Br)", "note": "The doublet of IrCl3Br lies too close to its quartet to be sure of its spin.", "ωB97M-V": 4.79, "PBE0-D3(BJ)": 4.38, "r²SCAN-D4": 4.13, "B2GP-PLYP-D3(BJ)": 4.44, "CCSD(T)": 4.63}, {"member": "IrCl3(NH2) (X = NH2, amido)", "note": "The methods disagree on the spin of IrCl3(NH2)⁻: the singlet is lower in B2GP-PLYP-D3(BJ), by up to 0.02 eV. The relaxed IrCl3(NH2)⁻ is taken as the triplet in every method. In the reference determinant of B2GP-PLYP-D3(BJ), IrCl3(NH2) is a mixture of spins (⟨S²⟩ is 1.12, against 0.75 for a pure doublet), which makes B2GP-PLYP-D3(BJ) less sure.", "ωB97M-V": 3.97, "PBE0-D3(BJ)": 3.69, "r²SCAN-D4": 3.52, "B2GP-PLYP-D3(BJ)": 3.87, "CCSD(T)": 3.81}, {"member": "IrCl3(OH) (X = OH, hydroxo)", "ωB97M-V": 4.46, "PBE0-D3(BJ)": 4.08, "r²SCAN-D4": 3.83, "B2GP-PLYP-D3(BJ)": 4.16, "CCSD(T)": 4.33}], "agreement": {"margin": 0.05, "all methods": {"on_each_member's_sign": {"agree": 7, "disagree": 0}, "on_each_pair's_order": {"agree": 19, "disagree": 0, "too_close_to_tell": 2}}, "PBE0-D3(BJ) against ωB97M-V": {"on_each_member's_sign": {"agree": 7, "disagree": 0}, "on_each_pair's_order": {"agree": 20, "disagree": 0, "too_close_to_tell": 1}, "mean_difference": -0.347, "mean_absolute_difference_as_percent_of_the_mean_size": 8.1, "mean_absolute_difference_in_changes_between_members_as_percent_of_their_mean_size": 11.8}, "r²SCAN-D4 against ωB97M-V": {"on_each_member's_sign": {"agree": 7, "disagree": 0}, "on_each_pair's_order": {"agree": 20, "disagree": 0, "too_close_to_tell": 1}, "mean_difference": -0.571, "mean_absolute_difference_as_percent_of_the_mean_size": 13.4, "mean_absolute_difference_in_changes_between_members_as_percent_of_their_mean_size": 19.8}, "B2GP-PLYP-D3(BJ) against ωB97M-V": {"on_each_member's_sign": {"agree": 7, "disagree": 0}, "on_each_pair's_order": {"agree": 19, "disagree": 0, "too_close_to_tell": 2}, "mean_difference": -0.25, "mean_absolute_difference_as_percent_of_the_mean_size": 5.9, "mean_absolute_difference_in_changes_between_members_as_percent_of_their_mean_size": 17.5}, "CCSD(T) against ωB97M-V": {"on_each_member's_sign": {"agree": 7, "disagree": 0}, "on_each_pair's_order": {"agree": 20, "disagree": 0, "too_close_to_tell": 1}, "mean_difference": -0.127, "mean_absolute_difference_as_percent_of_the_mean_size": 3.0, "mean_absolute_difference_in_changes_between_members_as_percent_of_their_mean_size": 9.1}}}, {"quantity": "the peak of the total cross section for ionisation by electrons, in Å²", "methods_and_checks": ["The binary-encounter-Bethe (BEB) model, on PySCF's Hartree–Fock orbitals with its threshold moved to DFT's ionisation energy, or on G₀W₀'s levels from ωB97X-D3(BJ). Both have core potentials beyond Ne. On 1 measured peak cross section of a transition metal's compound, BEB on Hartree–Fock's levels is off by 0.30 Å² (2.0%), but that is too few to judge."], "members": [{"member": "IrHCl3 (X = H)", "BEB on Hartree–Fock's levels": 13.9, "BEB on G₀W₀'s levels": 16.7}, {"member": "IrMeCl3 (X = Me)", "BEB on Hartree–Fock's levels": 16.4, "BEB on G₀W₀'s levels": 19.8}, {"member": "IrFCl3 (X = F)", "BEB on Hartree–Fock's levels": 13.4, "BEB on G₀W₀'s levels": 16.3}, {"member": "IrCl4 (X = Cl)", "BEB on Hartree–Fock's levels": 15.7, "BEB on G₀W₀'s levels": 19.3}, {"member": "IrCl3Br (X = Br)", "note": "The doublet of IrCl3Br lies too close to its quartet to be sure of its spin.", "BEB on Hartree–Fock's levels": 16.6, "BEB on G₀W₀'s levels": 20.2}, {"member": "IrCl3(NH2) (X = NH2, amido)", "note": "In the reference determinant of B2GP-PLYP-D3(BJ), IrCl3(NH2) is a mixture of spins (⟨S²⟩ is 1.12, against 0.75 for a pure doublet), which makes B2GP-PLYP-D3(BJ) less sure.", "BEB on Hartree–Fock's levels": 16.2, "BEB on G₀W₀'s levels": 19.3}, {"member": "IrCl3(OH) (X = OH, hydroxo)", "BEB on Hartree–Fock's levels": 14.7, "BEB on G₀W₀'s levels": 17.7}], "agreement": {"BEB on G₀W₀'s levels against BEB on Hartree–Fock's levels": {"on_each_member's_sign": {"agree": 7, "disagree": 0}, "on_each_pair's_order": {"agree": 20, "disagree": 0, "too_close_to_tell": 1}, "mean_difference": 3.2, "mean_absolute_difference_as_percent_of_the_mean_size": 21.0, "mean_absolute_difference_in_changes_between_members_as_percent_of_their_mean_size": 26.1}}}, {"quantity": "the mean static electronic polarisability, in Å³", "methods_and_checks": ["ωB97M-V without its VV10 term, in PySCF, with all electrons in x2c-TZVPPall and diffuse functions. The polarisability is the electronic part alone, from the dipole in small static fields. The check that follows covers only the members that are marked as within it. On 16 measured polarisabilities (of hydrides, halides, three metallocenes and OsO4), ωB97M-V is off by a mean of 0.31 Å³ (3.6%), which passes the limit of 6% that was set beforehand, as do its trends."], "members": [{"member": "IrHCl3 (X = H)", "ωB97M-V": 13.0}, {"member": "IrMeCl3 (X = Me)", "ωB97M-V": 15.2}, {"member": "IrFCl3 (X = F)", "ωB97M-V": 14.0}, {"member": "IrCl4 (X = Cl)", "ωB97M-V": 16.8}, {"member": "IrCl3Br (X = Br)", "note": "The doublet of IrCl3Br lies too close to its quartet to be sure of its spin.", "ωB97M-V": 18.0}, {"member": "IrCl3(NH2) (X = NH2, amido)", "note": "In the reference determinant of B2GP-PLYP-D3(BJ), IrCl3(NH2) is a mixture of spins (⟨S²⟩ is 1.12, against 0.75 for a pure doublet), which makes B2GP-PLYP-D3(BJ) less sure.", "ωB97M-V": 15.5}, {"member": "IrCl3(OH) (X = OH, hydroxo)", "ωB97M-V": 15.0}]}]}